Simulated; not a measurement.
{"material": "amorphous Ge₄₈Sb₅Se₂₉Te₁₈", "family": "selector and phase-change alloys", "design": {"base": "Ge", "second": "Te", "second_percent": 18, "third": "Sb", "third_percent": 5, "fourth": "Se", "fourth_percent": 29}, "nominal_atomic_percent": {"Ge": 48.0, "Sb": 5.0, "Se": 29.0, "Te": 18.0}, "method": "One cell of this glass, which learned potentials quenched from the melt and DFT then relaxed. One cell's values scatter about the glass's. The melts were cooled under a load, which was chosen to bring six trial glasses near their measured densities. So fast a quench leaves more disorder than a real glass has, and the composition may really crystallise or unmix. VASP then calculated the cells in r²SCAN+rVV10 at one k-point, without spin. A cell counts as relaxed if no force is over 0.15 eV/Å. A learned potential proposes how the ions follow a strain or a field, and directions in which it slides are pinned. That can leave one cell's modulus a fifth too high. The moduli are Voigt's averages, an upper bound. Neighbours are counted within 0.4 Å of the sum of their covalent radii but not across four-membered rings, and their means are over the atoms. The mean bond length averages each kind of bond's median. The formation energy is from the elements' crystals and molecules, whose runs had their own cutoff and k-meshes, with no correction. The electrons' responses are plain r²SCAN's. The spectrum is of independent electrons on a finer mesh, with the empty bands raised by HSE06's shift. Tauc's line is fitted where α is 100,000 to 400,000 per cm. The index is at 1550 nm, from that spectrum alone. The index leaves out the defects' absorption, below the Tauc gap or under 0.25 eV in r²SCAN. A nearly gapless cell's index can be a fifth from the others'.", "check_against_measurements": {"summary": "Against measurements on chalcogenide films and glasses, this method's mean error, and its root-mean-square error in a change, were: density 3% low and 4% (32 cases, and 1 with no value); Young's modulus 14% low and 20% (32 cases); index 7% high and 11% (18 cases); dielectric constant κ 4% high and 24% (8 cases, and 2 with no value); Tauc gap 22% low and 29% (27 cases). Over amorphous materials of all sorts, they were 1% high and 2% for 50 bond lengths, and 1% high and 13% for 53 coordination numbers. Between like materials the Tauc gap did no better than predicting no change. There were too few cases to judge dielectric constant κ. No formation energy or thermal conductivity was compared.", "properties": {"density": {"bar": "met", "least_change_taken_as_resolved": "10%"}, "Young's modulus": {"bar": "missed, with an error in a change of 20%, against a bar of 13% and 44% for predicting no change", "least_change_taken_as_resolved": "22%"}, "refractive index": {"bar": "missed, with an error in a change of 11%, against a bar of 3.5% and 22% for predicting no change", "least_change_taken_as_resolved": "13%"}, "mean bond length": {"bar": "missed, with an error in a change of 2.7% among films, against a bar of 2% and 22% for predicting no change", "least_change_taken_as_resolved": "4%"}, "mean coordination number": {"bar": "missed, with an error in a change of 13% (15% among films), against a bar of 10% and 69% for predicting no change", "least_change_taken_as_resolved": "17%"}}, "failed": {"Tauc gap, between like materials": "an error in a change of 29%, against a bar of 9% and 24% for predicting no change"}}, "atoms_in_the_cell": {"Ge": 48, "Sb": 6, "Se": 29, "Te": 18}, "density_g_per_cm3": 5.13, "youngs_modulus_gpa": 29.988, "mean_coordination": 3.03, "mean_bond_length_angstrom": 2.566, "formation_energy_ev_per_atom": -0.032, "bulk_modulus_gpa": 23.845, "shear_modulus_gpa": 11.62, "failures": [], "structure_from_the_learned_potential": {"cubic_cell_side_angstrom": 14.127, "positions_angstrom": {"Ge": [[5.31, 9.522, 3.872], [3.062, 3.878, 1.42], [9.168, 9.916, 4.988], [2.868, 9.91, 9.062], [9.223, 9.035, 10.641], [7.468, 4.872, 12.414], [6.028, 3.823, 8.546], [7.678, 0.722, 7.237], [7.548, 10.114, 1.645], [8.075, 11.191, 11.138], [4.919, 5.533, 1.594], [1.239, 8.347, 7.907], [11.833, 0.754, 0.411], [7.185, 4.75, 0.834], [4.175, 10.301, 6.947], [1.096, 11.978, 1.801], [5.695, 2.475, 4.428], [9.545, 13.28, 6.483], [4.109, 12.767, 13.628], [12.651, 7.058, 0.978], [10.832, 7.591, 7.852], [12.714, 1.702, 11.267], [10.235, 3.226, 2.525], [10.455, 11.503, 13.97], [3.157, 4.605, 5.7], [7.951, 0.768, 13.614], [13.839, 5.704, 11.725], [12.977, 11.273, 8.459], [10.658, 3.164, 11.084], [4.87, 8.034, 1.696], [4.769, 5.375, 10.011], [11.528, 9.165, 4.601], [13.073, 8.865, 2.616], [11.785, 12.589, 3.597], [9.292, 5.873, 8.945], [10.447, 11.705, 8.217], [8.0, 6.89, 10.875], [3.196, 10.736, 2.577], [1.367, 3.173, 4.543], [1.905, 5.891, 7.56], [7.376, 1.872, 9.489], [8.34, 2.597, 11.741], [9.1, 1.255, 3.607], [4.874, 10.327, 12.796], [5.59, 0.371, 10.527], [13.401, 4.811, 1.643], [3.121, 13.832, 8.166], [0.947, 9.724, 5.859]], "Sb": [[13.882, 3.494, 13.46], [0.139, 1.287, 1.413], [0.577, 2.311, 8.737], [10.194, 7.444, 14.108], [5.869, 7.676, 9.306], [5.268, 13.851, 6.286]], "Se": [[2.418, 5.216, 9.814], [10.345, 13.582, 1.726], [11.502, 7.005, 5.612], [2.049, 12.072, 9.575], [4.425, 2.909, 6.951], [7.98, 11.824, 13.445], [0.108, 13.508, 3.431], [8.735, 12.19, 4.424], [12.414, 3.625, 3.462], [12.574, 0.842, 8.965], [3.578, 8.894, 11.107], [0.18, 7.382, 13.454], [4.249, 8.249, 5.749], [13.272, 10.736, 1.129], [6.765, 8.223, 0.213], [9.518, 12.826, 10.105], [10.017, 9.723, 1.607], [5.072, 4.903, 12.325], [3.37, 1.137, 10.092], [3.174, 9.258, 0.454], [12.89, 10.799, 5.95], [7.656, 8.42, 3.945], [1.435, 5.168, 2.697], [1.413, 0.765, 6.799], [10.661, 2.863, 0.169], [2.363, 3.468, 13.335], [6.224, 11.409, 6.479], [11.694, 13.915, 12.401], [5.434, 0.703, 12.921]], "Te": [[7.178, 5.925, 7.273], [13.762, 4.627, 7.285], [11.127, 5.711, 11.714], [4.951, 12.715, 1.933], [11.272, 9.38, 12.195], [11.403, 0.601, 5.354], [9.079, 5.592, 2.476], [1.193, 8.282, 3.754], [2.499, 11.803, 5.55], [5.387, 5.226, 4.18], [10.345, 3.537, 8.505], [5.695, 11.837, 10.238], [8.962, 9.524, 7.632], [3.169, 1.781, 2.971], [1.374, 13.527, 13.739], [13.035, 8.583, 9.185], [8.185, 2.832, 5.72], [6.945, 2.228, 1.687]]}}, "structure_relaxed_by_dft": {"cubic_cell_side_angstrom": 14.177, "positions_angstrom": {"Ge": [[5.468, 9.655, 3.94], [3.044, 3.916, 1.455], [9.181, 9.905, 5.07], [3.046, 9.988, 9.073], [9.18, 8.999, 10.658], [7.445, 4.869, 12.475], [5.997, 3.833, 8.549], [7.734, 0.729, 7.306], [7.545, 10.167, 1.489], [8.066, 11.187, 11.163], [4.919, 5.568, 1.651], [1.389, 8.503, 7.949], [11.853, 0.781, 0.426], [7.196, 4.786, 0.844], [4.276, 10.361, 6.953], [1.08, 12.011, 1.779], [5.71, 2.493, 4.528], [9.596, 13.284, 6.555], [4.096, 12.873, 13.646], [12.664, 7.087, 0.965], [11.117, 7.561, 7.923], [12.818, 1.705, 11.278], [10.249, 3.249, 2.548], [10.517, 11.579, 14.009], [3.092, 4.6, 5.747], [7.898, 0.768, 13.657], [13.959, 5.583, 11.854], [13.108, 11.429, 8.41], [10.715, 3.162, 11.173], [4.911, 8.118, 1.732], [4.762, 5.378, 10.027], [11.511, 9.129, 4.551], [13.116, 8.901, 2.609], [11.726, 12.596, 3.605], [9.33, 5.923, 8.877], [10.508, 11.666, 8.269], [8.046, 6.799, 10.89], [3.213, 10.799, 2.591], [1.296, 3.156, 4.575], [1.903, 6.017, 7.564], [7.473, 1.974, 9.506], [8.373, 2.613, 11.839], [9.094, 1.268, 3.629], [4.821, 10.27, 12.911], [5.668, 0.394, 10.535], [13.384, 4.812, 1.664], [3.138, 13.877, 8.17], [0.945, 9.798, 5.877]], "Sb": [[13.901, 3.411, 13.587], [0.087, 1.27, 1.516], [0.553, 2.317, 8.727], [10.248, 7.49, 14.009], [5.956, 7.656, 9.337], [5.301, 13.932, 6.354]], "Se": [[2.409, 5.252, 9.796], [10.327, 13.674, 1.749], [11.384, 6.959, 5.501], [2.001, 12.093, 9.5], [4.405, 2.867, 6.952], [8.016, 11.864, 13.47], [0.047, 13.46, 3.453], [8.785, 12.217, 4.506], [12.403, 3.612, 3.51], [12.629, 0.829, 8.973], [3.549, 8.914, 11.145], [0.204, 7.325, 13.515], [4.392, 8.308, 5.805], [13.378, 10.703, 1.037], [6.668, 8.294, 0.05], [9.573, 12.801, 10.187], [10.005, 9.709, 1.524], [5.042, 4.857, 12.331], [3.423, 1.139, 10.096], [3.145, 9.266, 0.489], [12.91, 10.779, 5.932], [7.686, 8.449, 3.883], [1.387, 5.16, 2.75], [1.422, 0.779, 6.779], [10.698, 2.919, 0.198], [2.334, 3.489, 13.427], [6.312, 11.526, 6.607], [11.783, 13.978, 12.452], [5.408, 0.767, 12.932]], "Te": [[7.132, 5.892, 7.282], [13.784, 4.688, 7.339], [11.246, 5.75, 11.634], [4.947, 12.812, 1.923], [11.315, 9.465, 12.128], [11.448, 0.547, 5.376], [9.124, 5.652, 2.424], [1.182, 8.303, 3.794], [2.547, 11.865, 5.576], [5.306, 5.236, 4.27], [10.239, 3.471, 8.583], [5.695, 11.912, 10.276], [9.051, 9.453, 7.787], [3.167, 1.815, 3.039], [1.317, 13.63, 13.801], [13.569, 8.964, 9.539], [8.265, 2.856, 5.782], [6.955, 2.279, 1.659]]}}, "run_times": ["melt and quench on a learned NEP in LAMMPS, and an anneal on PET-MAD-S 1.6, 6 runs (99 to 101 atoms): 1,180 to 1,227 s each on 4 vCPUs (AMD EPYC).", "r²SCAN+rVV10 relaxation in VASP, 6 runs (99 to 101 atoms): 572 to 1,329 s each on 16 vCPUs (AMD EPYC, Intel Xeon).", "r²SCAN response to a field in VASP, 4 runs (99 to 101 atoms): 2,928 to 4,942 s each on 16 vCPUs (AMD EPYC).", "r²SCAN+rVV10 force constants in VASP, 4 runs (99 to 101 atoms): 459 to 699 s each on 16 vCPUs (AMD EPYC).", "r²SCAN+rVV10 elastic constants in VASP, 6 runs (99 to 101 atoms): 823 to 1,734 s each on 16 vCPUs (AMD EPYC, Intel Xeon).", "HSE06 levels in VASP, 4 runs (99 to 101 atoms): 119 to 214 s each on 16 vCPUs (AMD EPYC, Intel Xeon).", "r²SCAN optical spectrum in VASP, 4 runs (99 to 101 atoms): 360 to 1,070 s each on 16 vCPUs (AMD EPYC, Intel Xeon)."]}